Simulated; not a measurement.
{"series": "XPS lines: interstitial H in a stack of Si₃N₄ on Si(001), by its depth at interface 2, Si(001) under Si₃N₄", "what_changes": "its depth. The atom with the hole differs too, as each member says", "about": "These values are gathered from the members' own records, and the series may have further members that aren't given here. A pair of members is compared in the methods that have both. The methods disagree on it if two put it in opposite orders, each by more than any stated margin, and it's otherwise too close to tell if one is within that margin. Signs are counted likewise. A percentage is null where the mean size is within the margin. Agreement between methods doesn't show that they're right.", "quantities": [{"quantity": "the change that the defect makes in an atom's N 1s binding energy, in eV, with the defect in charge −1", "methods_and_checks": ["XPS binding energies by ΔSCF in VASP 6.6.1, with plane waves to 420 eV and PAW potentials, in the screened hybrid HSE06, the meta-GGA r²SCAN and the GGA PBEsol, each self-consistent. A binding energy is the total energy with one core electron taken from one atom, less the ground state's, with the atoms held. The valence electrons relax about the hole. The hole is spherical and has no spin, and the other core electrons are frozen, so there are no multiplets, spin–orbit splittings, satellites or widths. The structures were relaxed beforehand in our DFT code's HSE06. The runs have the one k-point (¼, ¼, ¼). The electron leaves the cell, and the hole's periodic images are removed by this study's own solution of Komsa and Pasquarello's model, with the layers' calculated optical permittivities. That leaves a lone hole at its nearest interface, with the thick layer on each side going on for ever, and with any layer of under 8.5 Å between them as it is. No layer has free carriers. The defect has the lowest form that a search found near its site, from starts that were built by rule or proposed by learned potentials. It's named as it was built, and its bonds show what it became. Only a few of the added and near atoms have a hole. Most near ones were picked for a bond to an added atom or for the largest change of their potential in our DFT code, so they aren't typical. Each charge has the spin that a search for lower electronic states found in our DFT code, and keeps it with the hole. Of the charges that stayed at the defect, those given are up to three that HSE06 has lowest as the Fermi level crosses the gap of Si, with the one at its top, and the neutral one of a bare O vacancy. None under −4 was tried, and those over +4 only for some impurities and added protons. The defect's own images are removed by that model too, with static permittivities, and its cell is lined up with the clean stack at the far atoms. Each binding energy is calculated as a difference from the same line in a gas, and put on an absolute scale by the measured N 1s at 405.56 eV in NH₃ (as given in Huang, J. Chem. Theory Comput., 20, 7990, 2024). A shift uses no measured value. The valence edge of Si is its bulk's, at the layer's middle in the clean stack, in each functional's own bands, and a crystal's includes spin–orbit coupling. Its distance from this cell's last filled level is our DFT code's, with r²SCAN's for PBEsol. A measurement from the Fermi level is higher by that level's height over the edge. Against measurements, this study's HSE06 values (r²SCAN's at metals) were off on average by 0.32 eV (28.4%) in 55 shifts of atoms at interfaces or defects (with the right sign in 50 of the 51 of 0.3 eV or more), 0.33 eV (12.1%) in 16 shifts between layers (with the right sign in 16 of the 16 of 0.3 eV or more) and 0.42 eV (42% of a typical shift of 1 eV) in 38 lines counted from another element's or from a metal's Fermi level. Our marks are 25% with nine right signs in ten for each of the first two groups, and 0.5 eV for the third. By those, the first misses. Without GeO₂'s values, whose miss led us to change Ge's PAW file, the first group was 0.29 eV (26.6%) off, and the first misses. 49 more measured values have no calculated one. A measured peak's assignment to a bonding is itself often inferred, and some were measured on another shell, as Ga's and Ge's 3d. As a test of the frozen core, HSE06's shifts between gas molecules were set against all-electron ΔSCF in PySCF: N 1s was, on average over 5 shifts, 0.07 eV (2%) off. Each value is one atom's, in one small model, and atoms of one bonding differ by a few tenths of an eV in a glass. The core is frozen but for the hole."], "members": [{"member": "interstitial H, 4.6 Å into the amorphous Si₃N₄ from interface 2: N215, 2.2 Å from the defect's centre, with bonds to three Si", "HSE06": -0.38, "r²SCAN": -0.38, "PBEsol": -0.33}, {"member": "interstitial H, 4.6 Å into the amorphous Si₃N₄ from interface 2: N250, 4.3 Å from the defect's centre, with bonds to three Si", "HSE06": -0.16, "r²SCAN": -0.16, "PBEsol": -0.14}, {"member": "interstitial H, 0.8 Å into the Si from interface 2: N243, 2.5 Å from the defect's centre, with bonds to two Si", "HSE06": -2.21, "r²SCAN": -2.14, "PBEsol": -1.98}, {"member": "interstitial H, 0.8 Å into the Si from interface 2: N246, 4.9 Å from the defect's centre, with bonds to three Si", "HSE06": -0.31, "r²SCAN": -0.29, "PBEsol": -0.25}, {"member": "interstitial H, 1.0 Å into the Si from interface 2: N247, 2.5 Å from the defect's centre, with bonds to three Si", "HSE06": 0.83, "r²SCAN": 0.8, "PBEsol": 0.77}], "agreement": {"margin": 0.1, "all methods": {"on_each_member's_sign": {"agree": 5, "disagree": 0}, "on_each_pair's_order": {"agree": 9, "disagree": 0, "too_close_to_tell": 1}}, "r²SCAN against HSE06": {"on_each_member's_sign": {"agree": 5, "disagree": 0}, "on_each_pair's_order": {"agree": 9, "disagree": 0, "too_close_to_tell": 1}, "mean_difference": 0.012, "mean_absolute_difference_as_percent_of_the_mean_size": 3.1, "mean_absolute_difference_in_changes_between_members_as_percent_of_their_mean_size": 3.5}, "PBEsol against HSE06": {"on_each_member's_sign": {"agree": 5, "disagree": 0}, "on_each_pair's_order": {"agree": 9, "disagree": 0, "too_close_to_tell": 1}, "mean_difference": 0.06, "mean_absolute_difference_as_percent_of_the_mean_size": 10.8, "mean_absolute_difference_in_changes_between_members_as_percent_of_their_mean_size": 9.8}}}, {"quantity": "the change that the defect makes in an atom's Si 2p binding energy, in eV, with the defect in charge −1", "methods_and_checks": ["XPS binding energies by ΔSCF in VASP 6.6.1, with plane waves to 420 eV and PAW potentials, in the screened hybrid HSE06, the meta-GGA r²SCAN and the GGA PBEsol, each self-consistent. A binding energy is the total energy with one core electron taken from one atom, less the ground state's, with the atoms held. The valence electrons relax about the hole. The hole is spherical and has no spin, and the other core electrons are frozen, so there are no multiplets, spin–orbit splittings, satellites or widths. The structures were relaxed beforehand in our DFT code's HSE06. The runs have the one k-point (¼, ¼, ¼). The electron leaves the cell, and the hole's periodic images are removed by this study's own solution of Komsa and Pasquarello's model, with the layers' calculated optical permittivities. That leaves a lone hole at its nearest interface, with the thick layer on each side going on for ever, and with any layer of under 8.5 Å between them as it is. No layer has free carriers. The defect has the lowest form that a search found near its site, from starts that were built by rule or proposed by learned potentials. It's named as it was built, and its bonds show what it became. Only a few of the added and near atoms have a hole. Most near ones were picked for a bond to an added atom or for the largest change of their potential in our DFT code, so they aren't typical. Each charge has the spin that a search for lower electronic states found in our DFT code, and keeps it with the hole. Of the charges that stayed at the defect, those given are up to three that HSE06 has lowest as the Fermi level crosses the gap of Si, with the one at its top, and the neutral one of a bare O vacancy. None under −4 was tried, and those over +4 only for some impurities and added protons. The defect's own images are removed by that model too, with static permittivities, and its cell is lined up with the clean stack at the far atoms. Each binding energy is calculated as a difference from the same line in a gas, and put on an absolute scale by the measured Si 2p at 107.3 eV in SiH₄ (as given in Ozaki, arXiv:1607.05544, 2016). A shift uses no measured value. The valence edge of Si is its bulk's, at the layer's middle in the clean stack, in each functional's own bands, and a crystal's includes spin–orbit coupling. Its distance from this cell's last filled level is our DFT code's, with r²SCAN's for PBEsol. A measurement from the Fermi level is higher by that level's height over the edge. Against measurements, this study's HSE06 values (r²SCAN's at metals) were off on average by 0.32 eV (28.4%) in 55 shifts of atoms at interfaces or defects (with the right sign in 50 of the 51 of 0.3 eV or more), 0.33 eV (12.1%) in 16 shifts between layers (with the right sign in 16 of the 16 of 0.3 eV or more) and 0.42 eV (42% of a typical shift of 1 eV) in 38 lines counted from another element's or from a metal's Fermi level. Our marks are 25% with nine right signs in ten for each of the first two groups, and 0.5 eV for the third. By those, the first misses. Without GeO₂'s values, whose miss led us to change Ge's PAW file, the first group was 0.29 eV (26.6%) off, and the first misses. 49 more measured values have no calculated one. A measured peak's assignment to a bonding is itself often inferred, and some were measured on another shell, as Ga's and Ge's 3d. Of the shifts in the first two groups, Si's 36 were 0.20 eV (10.8%) off. As a test of the frozen core, HSE06's shifts between gas molecules were set against all-electron ΔSCF in PySCF: Si 2p was, on average over 5 shifts, 0.26 eV (12%) too large. Each value is one atom's, in one small model, and atoms of one bonding differ by a few tenths of an eV in a glass. The core is frozen but for the hole."], "members": [{"member": "interstitial H, 4.6 Å into the amorphous Si₃N₄ from interface 2: Si176, bonded to the added H, with bonds to three N and one H", "HSE06": -1.35, "r²SCAN": -1.33, "PBEsol": -1.26}, {"member": "interstitial H, 0.8 Å into the Si from interface 2: Si160, bonded to the added H, with bonds to two N, one H and one Si", "HSE06": -1.27, "r²SCAN": -1.23, "PBEsol": -1.15}, {"member": "interstitial H, 1.0 Å into the Si from interface 2: Si16, 2.3 Å from the defect's centre, with bonds to three Si", "HSE06": -0.9, "r²SCAN": -0.88, "PBEsol": -0.74}, {"member": "interstitial H, 1.0 Å into the Si from interface 2: Si9, bonded to the added H, with bonds to two Si, one H and one N", "HSE06": -0.23, "r²SCAN": -0.21, "PBEsol": -0.21}], "agreement": {"margin": 0.1, "all methods": {"on_each_member's_sign": {"agree": 4, "disagree": 0}, "on_each_pair's_order": {"agree": 5, "disagree": 0, "too_close_to_tell": 1}}, "r²SCAN against HSE06": {"on_each_member's_sign": {"agree": 4, "disagree": 0}, "on_each_pair's_order": {"agree": 5, "disagree": 0, "too_close_to_tell": 1}, "mean_difference": 0.025, "mean_absolute_difference_as_percent_of_the_mean_size": 2.7, "mean_absolute_difference_in_changes_between_members_as_percent_of_their_mean_size": 1.6}, "PBEsol against HSE06": {"on_each_member's_sign": {"agree": 4, "disagree": 0}, "on_each_pair's_order": {"agree": 5, "disagree": 0, "too_close_to_tell": 1}, "mean_difference": 0.0975, "mean_absolute_difference_as_percent_of_the_mean_size": 10.4, "mean_absolute_difference_in_changes_between_members_as_percent_of_their_mean_size": 12.1}}}, {"quantity": "the change that the defect makes in an atom's N 1s binding energy, in eV, with the defect in charge +1", "methods_and_checks": ["XPS binding energies by ΔSCF in VASP 6.6.1, with plane waves to 420 eV and PAW potentials, in the screened hybrid HSE06, the meta-GGA r²SCAN and the GGA PBEsol, each self-consistent. A binding energy is the total energy with one core electron taken from one atom, less the ground state's, with the atoms held. The valence electrons relax about the hole. The hole is spherical and has no spin, and the other core electrons are frozen, so there are no multiplets, spin–orbit splittings, satellites or widths. The structures were relaxed beforehand in our DFT code's HSE06. The runs have the one k-point (¼, ¼, ¼). The electron leaves the cell, and the hole's periodic images are removed by this study's own solution of Komsa and Pasquarello's model, with the layers' calculated optical permittivities. That leaves a lone hole at its nearest interface, with the thick layer on each side going on for ever, and with any layer of under 8.5 Å between them as it is. No layer has free carriers. The defect has the lowest form that a search found near its site, from starts that were built by rule or proposed by learned potentials. It's named as it was built, and its bonds show what it became. Only a few of the added and near atoms have a hole. Most near ones were picked for a bond to an added atom or for the largest change of their potential in our DFT code, so they aren't typical. Each charge has the spin that a search for lower electronic states found in our DFT code, and keeps it with the hole. Of the charges that stayed at the defect, those given are up to three that HSE06 has lowest as the Fermi level crosses the gap of Si, with the one at its top, and the neutral one of a bare O vacancy. None under −4 was tried, and those over +4 only for some impurities and added protons. The defect's own images are removed by that model too, with static permittivities, and its cell is lined up with the clean stack at the far atoms. Each binding energy is calculated as a difference from the same line in a gas, and put on an absolute scale by the measured N 1s at 405.56 eV in NH₃ (as given in Huang, J. Chem. Theory Comput., 20, 7990, 2024). A shift uses no measured value. The valence edge of Si is its bulk's, at the layer's middle in the clean stack, in each functional's own bands, and a crystal's includes spin–orbit coupling. Its distance from this cell's last filled level is our DFT code's, with r²SCAN's for PBEsol. A measurement from the Fermi level is higher by that level's height over the edge. Against measurements, this study's HSE06 values (r²SCAN's at metals) were off on average by 0.32 eV (28.4%) in 55 shifts of atoms at interfaces or defects (with the right sign in 50 of the 51 of 0.3 eV or more), 0.33 eV (12.1%) in 16 shifts between layers (with the right sign in 16 of the 16 of 0.3 eV or more) and 0.42 eV (42% of a typical shift of 1 eV) in 38 lines counted from another element's or from a metal's Fermi level. Our marks are 25% with nine right signs in ten for each of the first two groups, and 0.5 eV for the third. By those, the first misses. Without GeO₂'s values, whose miss led us to change Ge's PAW file, the first group was 0.29 eV (26.6%) off, and the first misses. 49 more measured values have no calculated one. A measured peak's assignment to a bonding is itself often inferred, and some were measured on another shell, as Ga's and Ge's 3d. As a test of the frozen core, HSE06's shifts between gas molecules were set against all-electron ΔSCF in PySCF: N 1s was, on average over 5 shifts, 0.07 eV (2%) off. Each value is one atom's, in one small model, and atoms of one bonding differ by a few tenths of an eV in a glass. The core is frozen but for the hole."], "members": [{"member": "interstitial H, 4.2 Å into the amorphous Si₃N₄ from interface 2: N215, bonded to the added H, with bonds to two Si and one H", "HSE06": 0.61, "r²SCAN": 0.63, "PBEsol": 0.53}, {"member": "interstitial H, 4.2 Å into the amorphous Si₃N₄ from interface 2: N250, 3.4 Å from the defect's centre, with bonds to three Si", "HSE06": 0.89, "r²SCAN": 0.88, "PBEsol": 0.8}, {"member": "interstitial H, 0.9 Å into the amorphous Si₃N₄ from interface 2: N125, bonded to the added H, with bonds to two Si and one H", "note": "With the defect in charge +1, the stack's own bond N125–H126 has broken.", "HSE06": 0.72, "r²SCAN": 0.69, "PBEsol": 0.64}, {"member": "interstitial H, 0.9 Å into the amorphous Si₃N₄ from interface 2: N247, 3.2 Å from the defect's centre, with bonds to two Si and one H", "note": "With the defect in charge +1, the stack's own bond N125–H126 has broken.", "HSE06": 2.49, "r²SCAN": 2.45, "PBEsol": 2.21}, {"member": "interstitial H, 0.4 Å into the Si from interface 2: N243, 5.2 Å from the defect's centre, with bonds to three Si", "HSE06": 0.25, "r²SCAN": 0.24, "PBEsol": 0.21}, {"member": "interstitial H, 0.4 Å into the Si from interface 2: N246, bonded to the added H, with bonds to three Si and one H", "note": "Another record of it has 2.28 in r²SCAN.", "HSE06": 2.32, "r²SCAN": 2.27, "PBEsol": 2.07}, {"member": "interstitial H, 2.2 Å into the Si from interface 2: N247, 2.9 Å from the defect's centre, with bonds to two Si", "HSE06": 0.79, "r²SCAN": 0.76, "PBEsol": 0.67}], "agreement": {"margin": 0.1, "all methods": {"on_each_member's_sign": {"agree": 7, "disagree": 0}, "on_each_pair's_order": {"agree": 18, "disagree": 0, "too_close_to_tell": 3}}, "r²SCAN against HSE06": {"on_each_member's_sign": {"agree": 7, "disagree": 0}, "on_each_pair's_order": {"agree": 18, "disagree": 0, "too_close_to_tell": 3}, "mean_difference": -0.0214, "mean_absolute_difference_as_percent_of_the_mean_size": 2.4, "mean_absolute_difference_in_changes_between_members_as_percent_of_their_mean_size": 2.8}, "PBEsol against HSE06": {"on_each_member's_sign": {"agree": 7, "disagree": 0}, "on_each_pair's_order": {"agree": 19, "disagree": 0, "too_close_to_tell": 2}, "mean_difference": -0.134, "mean_absolute_difference_as_percent_of_the_mean_size": 11.6, "mean_absolute_difference_in_changes_between_members_as_percent_of_their_mean_size": 10.7}}}, {"quantity": "the change that the defect makes in an atom's Si 2p binding energy, in eV, with the defect in charge +1", "methods_and_checks": ["XPS binding energies by ΔSCF in VASP 6.6.1, with plane waves to 420 eV and PAW potentials, in the screened hybrid HSE06, the meta-GGA r²SCAN and the GGA PBEsol, each self-consistent. A binding energy is the total energy with one core electron taken from one atom, less the ground state's, with the atoms held. The valence electrons relax about the hole. The hole is spherical and has no spin, and the other core electrons are frozen, so there are no multiplets, spin–orbit splittings, satellites or widths. The structures were relaxed beforehand in our DFT code's HSE06. The runs have the one k-point (¼, ¼, ¼). The electron leaves the cell, and the hole's periodic images are removed by this study's own solution of Komsa and Pasquarello's model, with the layers' calculated optical permittivities. That leaves a lone hole at its nearest interface, with the thick layer on each side going on for ever, and with any layer of under 8.5 Å between them as it is. No layer has free carriers. The defect has the lowest form that a search found near its site, from starts that were built by rule or proposed by learned potentials. It's named as it was built, and its bonds show what it became. Only a few of the added and near atoms have a hole. Most near ones were picked for a bond to an added atom or for the largest change of their potential in our DFT code, so they aren't typical. Each charge has the spin that a search for lower electronic states found in our DFT code, and keeps it with the hole. Of the charges that stayed at the defect, those given are up to three that HSE06 has lowest as the Fermi level crosses the gap of Si, with the one at its top, and the neutral one of a bare O vacancy. None under −4 was tried, and those over +4 only for some impurities and added protons. The defect's own images are removed by that model too, with static permittivities, and its cell is lined up with the clean stack at the far atoms. Each binding energy is calculated as a difference from the same line in a gas, and put on an absolute scale by the measured Si 2p at 107.3 eV in SiH₄ (as given in Ozaki, arXiv:1607.05544, 2016). A shift uses no measured value. The valence edge of Si is its bulk's, at the layer's middle in the clean stack, in each functional's own bands, and a crystal's includes spin–orbit coupling. Its distance from this cell's last filled level is our DFT code's, with r²SCAN's for PBEsol. A measurement from the Fermi level is higher by that level's height over the edge. Against measurements, this study's HSE06 values (r²SCAN's at metals) were off on average by 0.32 eV (28.4%) in 55 shifts of atoms at interfaces or defects (with the right sign in 50 of the 51 of 0.3 eV or more), 0.33 eV (12.1%) in 16 shifts between layers (with the right sign in 16 of the 16 of 0.3 eV or more) and 0.42 eV (42% of a typical shift of 1 eV) in 38 lines counted from another element's or from a metal's Fermi level. Our marks are 25% with nine right signs in ten for each of the first two groups, and 0.5 eV for the third. By those, the first misses. Without GeO₂'s values, whose miss led us to change Ge's PAW file, the first group was 0.29 eV (26.6%) off, and the first misses. 49 more measured values have no calculated one. A measured peak's assignment to a bonding is itself often inferred, and some were measured on another shell, as Ga's and Ge's 3d. Of the shifts in the first two groups, Si's 36 were 0.20 eV (10.8%) off. As a test of the frozen core, HSE06's shifts between gas molecules were set against all-electron ΔSCF in PySCF: Si 2p was, on average over 5 shifts, 0.26 eV (12%) too large. Each value is one atom's, in one small model, and atoms of one bonding differ by a few tenths of an eV in a glass. The core is frozen but for the hole."], "members": [{"member": "interstitial H, 4.2 Å into the amorphous Si₃N₄ from interface 2: Si176, 2.8 Å from the defect's centre, with bonds to four N", "HSE06": 0.38, "r²SCAN": 0.37, "PBEsol": 0.34}, {"member": "interstitial H, 0.4 Å into the Si from interface 2: Si160, 3.5 Å from the defect's centre, with bonds to three N and one Si", "HSE06": 0.36, "r²SCAN": 0.35, "PBEsol": 0.3}, {"member": "interstitial H, 0.4 Å into the Si from interface 2: Si173, 2.3 Å from the defect's centre, with bonds to four N", "HSE06": 0.82, "r²SCAN": 0.79, "PBEsol": 0.72}, {"member": "interstitial H, 2.2 Å into the Si from interface 2: Si16, bonded to the added H, with bonds to three Si and one H", "HSE06": 1.05, "r²SCAN": 1.01, "PBEsol": 0.87}, {"member": "interstitial H, 2.2 Å into the Si from interface 2: Si9, bonded to the added H, with bonds to two Si, one H and one N", "HSE06": 1.13, "r²SCAN": 1.0, "PBEsol": 0.87}], "agreement": {"margin": 0.1, "all methods": {"on_each_member's_sign": {"agree": 5, "disagree": 0}, "on_each_pair's_order": {"agree": 8, "disagree": 0, "too_close_to_tell": 2}}, "r²SCAN against HSE06": {"on_each_member's_sign": {"agree": 5, "disagree": 0}, "on_each_pair's_order": {"agree": 8, "disagree": 0, "too_close_to_tell": 2}, "mean_difference": -0.044, "mean_absolute_difference_as_percent_of_the_mean_size": 5.9, "mean_absolute_difference_in_changes_between_members_as_percent_of_their_mean_size": 12.2}, "PBEsol against HSE06": {"on_each_member's_sign": {"agree": 5, "disagree": 0}, "on_each_pair's_order": {"agree": 8, "disagree": 0, "too_close_to_tell": 2}, "mean_difference": -0.128, "mean_absolute_difference_as_percent_of_the_mean_size": 17.1, "mean_absolute_difference_in_changes_between_members_as_percent_of_their_mean_size": 25.3}}}]}